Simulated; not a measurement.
{"material": "amorphous SiO₂/largely crystalline HfO₂ with an oxide layer of 50% Be and 50% Nb", "family": "dipole layers between amorphous silica and largely crystalline hafnia", "design": {"dopant": "Nb", "codopant": "Be", "share": 50}, "added_cations_1e14_per_cm2": {"Be": 3.63, "Nb": 3.63}, "method": "Learned potentials made this structure. NEP89 quenched the two films, and PET-MAD relaxed them, and then, with every mass set to 25 u, melted the middle of the stack at 5000 K, held it at 3200 K for 4.5 ps, cooled it to 1400 K in 9 ps and then to 100 K, and relaxed it. r²SCAN at 500 eV (PAW, Γ point, dipole correction) then relaxed it for up to 12 steps, towards 0.12 eV/Å. Atoms tagged 0 stayed where the potentials put them, and those tagged 2 moved as one body. The undoped stacks' and crystalline oxides' values were calculated beforehand in the DFT code, with the same PAW files. A threshold shift is the vacuum step of a blank, which is the same stack with a layer of HfO₂, less this stack's.", "check_against_measurements": "This method missed its check: for six elements, differences between mean shifts were 0.32 V off, where 0.25 was allowed and predicting no change gives 0.44. That supports a large change's direction, and not its size. The other quantities are unchecked. No measured shift was compared for Be. No measured shift was compared for Nb.", "limits": "There is no silicon channel, gate metal or fixed charge, and the layer was put at the interface by hand. The potentials have no explicit long-range electrostatics. PET-MAD's energies favour large dipoles more than r²SCAN's do, so it probably exaggerates differences between layers. The slab's free faces can set its gap. The melt's height is fixed by an assumed volume for each oxide, which the added thickness mostly repeats.", "note": "This is one small glass. Its step scatters from glass to glass by 0.6 to 1.2 V, depending on the layer, so only the mean of many is a prediction. A state's shares are as the DFT code divides it among the atoms, and another division would give other shares.", "zero_of_the_shifts": "The blank only adds HfO₂ to HfO₂, which should shift nothing, yet its vacuum step lies 0.26 ± 0.05 V from that of the stack with no layer, for an unknown cause. So the zero of these shifts is unsure by about that much, and those from the blank were mostly more negative than the measured ones. This layer's mean shift is negative from the blank and positive from the stack with no layer, so the calculation doesn't show which way it moves a threshold.", "threshold_shift_of_all_cells_V": {"mean": -0.103, "standard_error": 0.074, "cells": 126, "mean_from_the_stack_with_no_layer": 0.166}, "r2SCAN": {"vacuum_step_hafnia_less_silica_eV": -1.935, "slab_gap_eV": 3.428, "highest_filled_state_shares": {"O": 0.94, "Si": 0.03, "Hf": 0.0, "Be": 0.02, "Nb": 0.01}, "lowest_empty_state_shares": {"O": 0.3, "Si": 0.0, "Hf": 0.06, "Be": 0.02, "Nb": 0.62}, "threshold_shift_V": 0.343, "largest_force_left_eV_per_angstrom": 0.051, "dopants": {"Be": {"effective_coordination_number": 3.09, "oxygen_bond_angstrom": 1.564, "share_of_its_oxygens_on_Si": 0.08, "share_of_its_oxygens_on_Hf": 0.67}, "Nb": {"effective_coordination_number": 4.95, "oxygen_bond_angstrom": 1.942, "share_of_its_oxygens_on_Si": 0.05, "share_of_its_oxygens_on_Hf": 0.74}}, "Si_O_Si_bridges": 47, "oxygens_on_one_Si": 2, "O_O_bonds": 0}, "structure_from_the_learned_potentials": {"cell_angstrom": [10.5, 10.5, 29.0], "elements": "O O O Si O Si O Si O O O Si Si O Si O Si O O Si O O O Si Si O O O Si Si O Si O Si O Si O Si O Si O O Si O Si O O O O Si O O O O O O O O O O Si O Si O Si O O O O O Si O O O O O Hf O Hf Hf Hf Hf O O O O Hf O O Hf O O Hf O O Hf O O Hf O O O Hf O O O O Hf O Hf Hf O O O Hf O Hf O Hf O Hf O O Hf O O O O O O O O O O Hf Hf O Hf O Hf O O Hf O O Be Nb Nb Nb O O O O O O Be O O O Be O O O O Be Nb", "tags": "0001011001011100000101101101110001101010100110110100101011000011010100011111211122112121222222122211211121212212221112121112222121121121221221121111111111111111111111", "positions_angstrom": [[5.747, 2.725, 7.769], [1.735, 3.892, 5.801], [0.318, 4.396, 7.947], [6.232, 3.136, 9.226], [6.294, 5.914, 7.63], [4.923, 4.072, 11.672], [1.79, 3.639, 9.936], [0.259, 4.372, 6.32], [9.318, 0.576, 5.539], [8.249, 5.6, 12.355], [5.131, 6.697, 5.534], [9.786, 8.868, 11.314], [0.834, 4.863, 9.428], [1.447, 1.808, 11.758], [8.843, 1.992, 6.199], [10.344, 5.91, 5.917], [7.461, 5.685, 8.732], [9.013, 8.357, 6.179], [1.593, 8.544, 7.903], [6.619, 9.153, 11.182], [6.5, 4.325, 5.579], [5.696, 8.916, 9.857], [7.407, 0.332, 15.902], [5.953, 2.95, 6.18], [1.596, 7.925, 9.385], [6.52, 7.843, 12.178], [3.918, 0.04, 8.766], [10.146, 5.191, 10.526], [9.842, 5.844, 12.005], [4.252, 8.955, 9.118], [9.634, 3.344, 5.709], [9.035, 6.769, 6.381], [1.346, 0.962, 8.572], [2.561, 2.737, 11.069], [5.629, 2.73, 12.293], [6.416, 5.857, 6.0], [0.28, 8.556, 10.067], [2.049, 9.017, 6.42], [6.411, 1.749, 10.03], [10.226, 0.905, 8.602], [7.12, 6.396, 10.138], [4.352, 7.884, 7.872], [3.193, 3.701, 6.529], [1.603, 6.302, 9.321], [6.906, 6.311, 11.755], [0.735, 9.336, 5.563], [3.013, 8.414, 10.052], [5.607, 5.424, 12.248], [9.304, 1.963, 7.768], [5.413, 1.443, 11.287], [8.743, 6.346, 7.954], [9.842, 10.011, 7.876], [3.317, 3.938, 11.92], [4.4, 3.028, 5.616], [8.231, 9.236, 10.877], [3.531, 5.275, 7.01], [5.158, 4.055, 10.052], [3.827, 1.677, 10.825], [7.236, 1.981, 5.864], [2.794, 10.474, 6.528], [9.833, 9.723, 6.275], [7.792, 6.409, 5.426], [10.406, 1.222, 11.707], [3.541, 4.308, 14.506], [3.943, 6.858, 6.636], [9.862, 1.178, 10.154], [7.516, 4.09, 9.048], [9.892, 7.476, 12.146], [2.828, 7.73, 5.823], [3.059, 2.506, 7.651], [2.815, 0.906, 7.881], [5.923, 10.5, 11.848], [7.453, 10.24, 18.964], [5.74, 4.157, 15.962], [7.792, 6.355, 16.067], [9.2, 7.92, 19.918], [0.383, 5.514, 23.144], [4.406, 5.381, 18.279], [9.738, 3.767, 16.665], [0.532, 1.683, 19.337], [2.134, 8.178, 22.039], [7.382, 5.515, 23.144], [2.602, 6.705, 14.454], [10.116, 0.943, 15.029], [7.384, 6.767, 21.56], [2.147, 0.36, 19.396], [9.132, 8.178, 22.042], [5.672, 2.466, 19.953], [7.381, 4.043, 21.756], [5.629, 2.927, 22.046], [0.382, 9.293, 21.756], [9.131, 4.367, 23.571], [7.384, 0.262, 23.15], [7.38, 1.516, 21.568], [6.485, 8.355, 17.418], [0.382, 0.261, 23.15], [5.637, 9.615, 23.571], [2.132, 4.365, 23.574], [3.378, 8.176, 15.676], [2.222, 2.82, 19.9], [7.385, 9.296, 21.753], [1.98, 4.984, 16.478], [7.275, 8.21, 19.336], [6.16, 1.604, 17.623], [5.627, 1.559, 23.522], [0.067, 0.092, 18.014], [2.13, 6.807, 23.512], [0.369, 6.71, 19.482], [5.632, 6.81, 23.514], [3.881, 5.514, 23.142], [6.097, 5.882, 16.92], [3.879, 4.041, 21.754], [9.13, 9.613, 23.574], [9.134, 1.557, 23.522], [1.802, 9.344, 18.087], [7.71, 4.026, 17.547], [3.746, 6.884, 19.405], [2.13, 1.555, 23.525], [9.551, 7.014, 16.451], [5.63, 4.369, 23.568], [3.94, 1.478, 19.314], [3.649, 2.541, 17.711], [4.483, 10.312, 18.278], [2.13, 2.924, 22.049], [0.382, 6.766, 21.559], [3.882, 6.767, 21.559], [2.135, 9.612, 23.569], [5.499, 2.056, 14.978], [9.135, 6.808, 23.516], [0.698, 3.07, 17.868], [9.682, 5.504, 18.179], [0.382, 1.514, 21.567], [8.525, 3.031, 15.118], [2.019, 8.077, 19.885], [9.13, 2.926, 22.048], [2.604, 4.124, 18.11], [3.879, 1.515, 21.567], [5.635, 8.178, 22.04], [2.052, 5.575, 19.466], [3.884, 0.262, 23.149], [3.887, 9.294, 21.756], [9.202, 2.526, 19.932], [7.451, 1.698, 19.275], [0.382, 4.041, 21.757], [1.999, 9.495, 16.137], [8.166, 5.172, 18.456], [1.513, 4.796, 14.595], [5.861, 10.086, 16.972], [9.337, 0.175, 16.398], [10.303, 5.53, 15.475], [7.167, 6.258, 18.727], [4.821, 9.57, 15.55], [9.323, 8.867, 15.902], [3.341, 7.866, 17.655], [8.772, 1.863, 17.422], [3.895, 5.823, 14.659], [9.561, 2.125, 12.696], [10.38, 10.128, 12.135], [0.565, 3.231, 14.926], [4.702, 3.403, 15.055], [5.404, 8.018, 19.961], [0.499, 5.236, 12.992], [4.855, 6.643, 15.534], [0.462, 7.779, 17.806], [9.746, 2.308, 14.187], [6.903, 2.523, 16.083]]}, "structure_after_r2SCAN": {"cell_angstrom": [10.5, 10.5, 29.0], "elements": "O O O Si O Si O Si O O O Si Si O Si O Si O O Si O O O Si Si O O O Si Si O Si O Si O Si O Si O Si O O Si O Si O O O O Si O O O O O O O O O O Si O Si O Si O O O O O Si O O O O O Hf O Hf Hf Hf Hf O O O O Hf O O Hf O O Hf O O Hf O O Hf O O O Hf O O O O Hf O Hf Hf O O O Hf O Hf O Hf O Hf O O Hf O O O O O O O O O O Hf Hf O Hf O Hf O O Hf O O Be Nb Nb Nb O O O O O O Be O O O Be O O O O Be Nb", "tags": "0001011001011100000101101101110001101010100110110100101011000011010100011111211122112121222222122211211121212212221112121112222121121121221221121111111111111111111111", "positions_angstrom": [[5.747, 2.725, 7.769], [1.735, 3.892, 5.801], [0.318, 4.396, 7.947], [6.208, 3.15, 9.228], [6.294, 5.914, 7.63], [4.852, 4.093, 11.645], [1.71, 3.646, 10.002], [0.259, 4.372, 6.32], [9.318, 0.576, 5.539], [8.065, 5.593, 12.295], [5.131, 6.697, 5.534], [9.749, 8.846, 11.298], [0.784, 4.867, 9.433], [1.298, 1.884, 11.869], [8.843, 1.992, 6.199], [10.344, 5.91, 5.917], [7.461, 5.685, 8.732], [9.013, 8.357, 6.179], [1.593, 8.544, 7.903], [6.584, 9.194, 11.177], [6.5, 4.325, 5.579], [5.68, 8.948, 9.848], [6.504, 0.066, 15.928], [5.953, 2.95, 6.18], [1.582, 7.922, 9.386], [6.452, 7.882, 12.153], [3.918, 0.04, 8.766], [10.026, 5.202, 10.449], [9.636, 5.81, 11.916], [4.239, 8.956, 9.111], [9.634, 3.344, 5.709], [9.035, 6.769, 6.381], [1.346, 0.962, 8.572], [2.461, 2.747, 11.154], [5.579, 2.767, 12.285], [6.416, 5.857, 6.0], [0.259, 8.545, 10.063], [2.049, 9.017, 6.42], [6.328, 1.76, 10.039], [10.226, 0.905, 8.602], [7.054, 6.436, 10.097], [4.352, 7.884, 7.872], [3.193, 3.701, 6.529], [1.575, 6.295, 9.353], [6.758, 6.351, 11.698], [0.735, 9.336, 5.563], [3.001, 8.41, 10.047], [5.464, 5.483, 12.177], [9.304, 1.963, 7.768], [5.335, 1.465, 11.305], [8.743, 6.346, 7.954], [9.842, 10.011, 7.876], [3.264, 3.945, 11.97], [4.4, 3.028, 5.616], [8.2, 9.257, 10.887], [3.531, 5.275, 7.01], [5.103, 4.054, 10.028], [3.719, 1.667, 10.903], [7.236, 1.981, 5.864], [2.794, 10.474, 6.528], [9.833, 9.723, 6.275], [7.792, 6.409, 5.426], [10.298, 1.183, 11.738], [2.619, 4.114, 14.618], [3.943, 6.858, 6.636], [9.856, 1.148, 10.156], [7.516, 4.09, 9.048], [9.806, 7.424, 12.097], [2.828, 7.73, 5.823], [3.059, 2.506, 7.651], [2.815, 0.906, 7.881], [5.873, 10.527, 11.856], [6.494, 9.968, 19.005], [4.833, 3.948, 15.961], [6.84, 6.156, 16.118], [8.205, 7.604, 20.004], [-0.634, 5.185, 23.224], [3.435, 5.141, 18.348], [8.863, 3.463, 16.686], [-0.484, 1.383, 19.402], [1.118, 7.849, 22.119], [6.365, 5.186, 23.224], [1.634, 6.489, 14.682], [9.246, 0.669, 15.043], [6.367, 6.438, 21.64], [1.148, 0.066, 19.43], [8.116, 7.849, 22.122], [4.68, 2.143, 20.018], [6.364, 3.714, 21.836], [4.613, 2.598, 22.126], [-0.635, 8.964, 21.836], [8.114, 4.037, 23.651], [6.367, -0.067, 23.23], [6.364, 1.187, 21.648], [5.536, 8.084, 17.504], [-0.634, -0.068, 23.23], [4.62, 9.286, 23.652], [1.116, 4.035, 23.654], [2.43, 8.014, 15.79], [1.204, 2.516, 19.998], [6.368, 8.966, 21.833], [0.958, 4.738, 16.647], [6.284, 7.904, 19.407], [5.294, 1.401, 17.594], [4.611, 1.23, 23.603], [-0.971, -0.203, 18.096], [1.114, 6.478, 23.592], [-0.637, 6.4, 19.551], [4.616, 6.48, 23.594], [2.864, 5.185, 23.222], [5.157, 5.642, 16.978], [2.862, 3.712, 21.834], [8.114, 9.284, 23.654], [8.117, 1.228, 23.603], [0.738, 9.046, 18.168], [6.788, 3.785, 17.481], [2.74, 6.613, 19.474], [1.113, 1.225, 23.605], [8.622, 6.748, 16.434], [4.613, 4.04, 23.648], [2.926, 1.179, 19.427], [2.715, 2.272, 17.838], [3.661, 10.095, 18.427], [1.114, 2.595, 22.129], [-0.635, 6.437, 21.639], [2.866, 6.438, 21.639], [1.118, 9.283, 23.65], [4.634, 1.882, 14.896], [8.118, 6.478, 23.596], [-0.238, 2.752, 17.946], [8.762, 5.191, 18.175], [-0.635, 1.185, 21.647], [7.66, 2.744, 15.076], [0.983, 7.776, 19.965], [8.114, 2.597, 22.128], [1.632, 3.833, 18.23], [2.863, 1.186, 21.647], [4.618, 7.849, 22.12], [1.066, 5.288, 19.56], [2.868, -0.068, 23.23], [2.87, 8.965, 21.836], [8.191, 2.229, 19.993], [6.453, 1.418, 19.314], [-0.634, 3.712, 21.837], [1.021, 9.288, 16.25], [7.247, 4.9, 18.414], [0.645, 4.567, 14.731], [4.982, 9.862, 17.081], [8.406, -0.086, 16.386], [9.361, 5.298, 15.398], [6.246, 5.955, 18.784], [3.887, 9.402, 15.689], [8.473, 8.61, 15.887], [2.357, 7.66, 17.759], [7.89, 1.638, 17.408], [2.943, 5.64, 14.827], [9.281, 1.948, 12.682], [10.377, 10.08, 12.138], [-0.289, 2.967, 15.045], [3.818, 3.205, 15.048], [4.418, 7.694, 20.035], [0.076, 5.011, 12.971], [3.922, 6.472, 15.643], [-0.567, 7.49, 17.886], [9.085, 2.044, 14.184], [6.032, 2.324, 16.038]]}, "run_times": ["melt and quench of 2 cells with the learned potential PET-MAD, 64 runs (166 atoms): 3,505 to 8,430 s each on 4 vCPUs (AMD EPYC).", "r²SCAN relaxation, 128 runs (166 atoms): 115 to 928 s each on 16 vCPUs (AMD EPYC, Intel Xeon).", "HSE06 single point, 4 runs (166 atoms): 408 to 660 s each on 16 vCPUs (AMD EPYC, Intel Xeon)."]}